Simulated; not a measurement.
{"formula": "Rb2U3ZrO12", "space_group": "R-3m", "property": "orbital make-up of the electronic states", "method": {"name": "r²SCAN, with Löwdin's projections of the states", "program": "our DFT code", "known_error": "In our tests on 61 crystals, our DFT code and VASP agreed within 0.05 eV on a centre and 1 point on a share nine times in ten, but another choice of orbitals often changes a share by 10 to 60% of itself, and typically moves a centre by 0.1 eV, or by 0.3 for an early metal's d and 0.7 for a metal's p."}, "notes": ["Our DFT code projects the states on free atoms' orbitals, made orthogonal by Löwdin's method, and our own script averages over energy, so counts and shares are approximate.", "A shell's centre is the mean energy of the middle 80% of its filled states, over all its element's atoms, and its marks are the means around their 10% and 90% points. Its count includes its share of the bonds, so a formally empty shell has one too.", "What a shell has below the lowest energy that is counted, as in the 2s bands of N, O and F, is left out, so its count can be short.", "Energies are from the valence-band top, and states are counted down to −12 eV, or −17 for Rb 4p. A shell may have gaps between its marks, so its centre is a mean and needn't be a level. Weight in a distant band can pull a mark far out, and the centre too.", "In reality the 5f states of U are much changed by spin–orbit coupling and by correlation, which are left out, so their figures are only a rough guide.", "The shares of the highest filled and the lowest empty state are means over any states that are degenerate with them. Those within 0.3 eV can differ, since a flatter band nearby can outweigh that state.", "The rest of the states lies in shells that aren't named, such as most elements' outer s, or in no orbital, as between the atoms. Most metals' empty p shells aren't projected on, so their neighbours' counts and shares take in part of that weight.", "The d shell of U is wide enough to take in part of the neighbours' states, so its weight in the filled states can be too high.", "These states are calculated without spin–orbit coupling, which would split Rb 4p.", "The remaining notes are on the crystal's structure and ground state.", "Where empty 5f levels set the gap, that in r²SCAN can be far narrower than a hybrid functional's, and we haven't tested it against measurement.", "With spin–orbit coupling a gap in r²SCAN is usually too narrow, so it needn't be nearer the real one than the gap without."], "values": {"filled_shells": {"Rb 4p": {"electrons_per_atom": 6.0, "centre_eV": -9.66, "lower_mark_eV": -9.7, "upper_mark_eV": -9.6}, "U 6d": {"electrons_per_atom": 1.7, "centre_eV": -3.15, "lower_mark_eV": -4.0, "upper_mark_eV": -1.8}, "U 5f": {"electrons_per_atom": 2.4, "centre_eV": -1.88, "lower_mark_eV": -3.0, "upper_mark_eV": -0.5}, "Zr 4d": {"electrons_per_atom": 1.7, "centre_eV": -3.13, "lower_mark_eV": -4.2, "upper_mark_eV": -1.4}, "O 2p": {"electrons_per_atom": 4.6, "centre_eV": -2.04, "lower_mark_eV": -3.7, "upper_mark_eV": -0.4}}, "shares_within_0.3_eV_of_the_valence_band_top_percent": {"O 2p": 83, "U 5f": 9, "the rest": 7}, "shares_within_0.3_eV_of_the_conduction_band_bottom_percent": {"U 5f": 99}, "shares_of_the_highest_filled_state_percent": {"O 2p": 78, "U 5f": 11, "the rest": 11}, "shares_of_the_lowest_empty_state_percent": {"U 5f": 98, "Zr 4d": 1, "O 2p": 1}}, "structure": {"cell": {"a": 7.91, "c": 18.551}, "sites": [["Rb", "6c", 0, 0, 0.3723], ["U", "9d", 0.5, 0, 0.5], ["Zr", "3a", 0, 0, 0], ["O", "18h", 0.1277, 0.8723, 0.1905], ["O", "18h", 0.1263, 0.8737, 0.9369]], "relaxed_in": "r²SCAN", "starting_structure": "a calculated one from the Alexandria database"}, "ground_state": {"method": "r²SCAN", "program": "our DFT code", "energy_above_hull_meV_per_atom": 44, "magnetic_order": "none"}, "notes_on_the_results": {"notes": ["The highest energy at which Rb 4p holds most of the states is −9.61 eV, and the next band begins 5.15 eV above that."]}, "run_times": {"this_property": ["Our DFT code, r²SCAN single point with density of states (18 atoms, 4×4×4 k-mesh, 9×9×9 k-mesh for the density of states): 30 s on 16 vCPUs (Intel Xeon)."]}}